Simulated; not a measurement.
{"film": "amorphous In–Zn oxide (In:Zn = 5:1)", "defect": "one H in an oxygen vacancy", "method": "Plane-wave PAW DFT in VASP 6.6.1, with the potentials In_d, Ga_d_GW, Zn, O and H, at 450 eV, in a periodic amorphous cell of about 72 metal atoms, made self-consistent at the one k-point (¼, ¼, ¼). Each run begins with a rough one in PBEsol, which in a charged cell gives a BRMIX warning, as it starts from neutral atoms. Every run is a single point at a structure that r²SCAN relaxed in our DFT code, in a cell that a learned potential had quenched. A defect's structure is a minimum from a search about one site. It needn't be the lowest there, nor its charge the stable one. The cell has one defect for about 100 O, and a uniform background cancels any charge. Its O are matched to the perfect film's by the least movement, which also names any vacant site, and a distance from the defect is from the nearest of that site and its H. r²SCAN and LAK are meta-GGAs, and HSE06 is a screened hybrid. A quadrupole coupling, as NMR sees it, is C_Q = eQV_zz/h, where V_zz is the largest principal value in size of the electric field gradient at the nucleus, with the atoms at rest and no spin. η is that tensor's asymmetry, from 0 to 1, and near 1 the sign of C_Q means little. Q is 2.85783 for ²H, −25.58 for ¹⁷O, 772 for ¹¹⁵In, 107 for ⁷¹Ga and 122 for ⁶⁷Zn, in mb (Pyykkö, Mol. Phys. 116, 1328, 2018), the last good to 8%. The cores are frozen, so their polarisation is left out. The atoms described are any H, any hydroxyl's O, the nearest metal to any H on metal and, where electrons are trapped, the nearby metal or pair of metals whose spheres gain most s electrons in r²SCAN. Beside an H, those must also match the metals that hold the electrons in our DFT code. If that leaves no O or no metal, the most changed one is added, which is that within 4 Å whose 1s level the defect moves most, up or down. In, Ga and Zn count as bonded to O within 2.65, 2.35 and 2.5 Å, and to H within 2.45, 2.2 and 2.25, and H to O within 1.3.", "film's_making": "The film is modelled by 7 cubic, periodic and stoichiometric cells of 174 atoms, with no surface and no hydrogen of their own. A learned potential cooled each from a melt, at 30 K/ps from 1,900 to 700 K, at no pressure. Most compositions were cooled more slowly, but those like this one then tend to crystallise. 1 more of this film's cells was dropped for beginning to crystallise. r²SCAN relaxed the cells to zero pressure, though a cube keeps a shear stress of about 1 GPa, and aged them: it put a vacancy (neutral, and +2) or a proton at each O, or a hydride beside each metal atom, relaxed, undid that and relaxed again, and kept any form that was over 0.04 eV lower with no O–O or metal–metal bond. A wider search can still find lower ones. A sputtered or ALD film isn't made so, and its structure may differ.", "known_errors": "Against PySCF's r²SCAN with all electrons in 11 small molecules, the gradients at In, Ga and Zn were on average 10 to 12% too small with the usual potentials, and 2 to 4% with semicore ones, which free the next s and p shells. With either they were about 4% too small at O, and 3% too large at H. In four cells of amorphous InGaZnO₄, semicore potentials raised In's by 10%, Ga's by 9% and Zn's by 4%. No value here is corrected for that. In five defects' cells with the usual potentials, a cutoff of 600 eV or four k-points moved an element's in r²SCAN by under 1% on average. No larger cell was tried, and no second code has repeated a film.", "lab_check": "Against seven measured couplings of Zn, Ga and O in crystalline oxides and hydroxides, r²SCAN's median miss was 20%, which misses our bar of 15%, LAK's 20% and HSE06's 18%. r²SCAN's were 20 to 26% too small at three Ga, 43% at the one Zn, and up to 17% too large at three O. With semicore potentials, which we tried afterwards, its median miss was 18%. We found none at In or H, or in a film.", "series": "Quadrupole couplings: single H atoms in oxygen vacancies in amorphous In–Zn oxide (In:Zn = 5:1)", "cell": {"name": "cell 3, site 139", "atoms_with_no_defect": "In60 Zn12 O102", "side_Å": 13.24, "film's_density_g/cm³": 6.63}, "charge": "+1", "hydrogen_is": "H on metal", "metals_about_the_vacant_site_in_the_perfect_film": "In3Zn", "atoms_within_4_Å_of_the_defect_or_described_below,_by_their_numbers_in_this_cell,_xyz_in_Å": "the vacant site: 0.01 0.20 -0.16; H 173: 0.00 0.00 0.00; In 47: 0.42 -1.10 1.48; In 22: -1.23 -1.30 -1.15; In 20: 1.13 0.92 -2.34; O 159: -0.78 -2.57 0.44; O 97: 2.58 1.03 -0.60; O 170: -0.81 -0.04 -2.80; O 119: 1.88 -2.23 0.43; O 96: 1.95 0.04 2.36; O 84: -2.94 -0.10 -1.02; O 151: -0.27 2.45 -2.32; O 146: -2.52 0.45 1.92; O 80: -0.69 3.04 1.21; Zn 65: -2.45 2.13 0.98; In 50: 2.53 1.81 1.44; In 23: 3.11 -1.15 -0.91; O 123: 0.08 -2.56 -2.36; In 3: -2.44 1.41 -2.58; O 81: -0.44 -1.68 3.26; In 29: -0.75 3.78 -0.77; O 72: 2.45 -0.63 -2.84; O 113: -2.63 2.76 -0.89; Zn 69: -2.29 -1.47 2.71; In 4: 0.95 -3.78 -0.77", "nuclei": [{"nucleus": "²H of atom 173", "is": "an H on metal", "neighbours_(and_how_many_O_each_metal_has)": "In at 1.89 Å (4 O), In at 2.12 Å (5 O); nearest O at 2.73 and 2.84 Å", "C_Q_MHz": {"r²SCAN": 0.032, "LAK": 0.034, "HSE06": 0.033}, "η": {"r²SCAN": 0.71, "LAK": 0.71, "HSE06": 0.7}}, {"nucleus": "¹⁷O of atom 80", "is": "the most changed O within 4 Å", "neighbours_(and_how_many_O_each_metal_has)": "Zn at 2.00 Å (4 O), In at 2.10 Å (6 O), In at 2.12 Å (5 O)", "from_the_defect_Å": 3.22, "in_the_perfect_film": "Zn at 2.07 Å (4 O), In at 2.20 Å (5 O), In at 2.21 Å (6 O), In at 2.27 Å (5 O)", "moved_from_there_Å": 0.62, "in_the_perfect_film_in_r²SCAN": {"C_Q_MHz": 2.56, "η": 0.85}, "C_Q_MHz": {"r²SCAN": 4.72, "LAK": 4.3, "HSE06": 4.98}, "η": {"r²SCAN": 0.54, "LAK": 0.55, "HSE06": 0.55}}, {"nucleus": "¹¹⁵In of atom 47", "is": "the nearest metal to an H on metal", "neighbours": "O at 2.06, 2.11, 2.13 and 2.17 Å; H at 1.89 Å; nearest metal Zn at 2.99 Å", "from_the_defect_Å": 1.89, "in_the_perfect_film": "O at 2.07, 2.10, 2.11, 2.13 and 2.16 Å; nearest metal Zn at 3.02 Å", "moved_from_there_Å": 0.09, "in_the_perfect_film_in_r²SCAN": {"C_Q_MHz": 246, "η": 0.07}, "C_Q_MHz": {"r²SCAN": 240, "LAK": 237, "HSE06": 254}, "η": {"r²SCAN": 0.37, "LAK": 0.38, "HSE06": 0.37}}], "other_atoms_within_4_Å": {"columns": "the atom (and its neighbours), its distance from the defect in Å, C_Q in MHz in the perfect film in r²SCAN, the same here in r²SCAN, LAK and HSE06, and η here in r²SCAN", "rows": ["In 22 (5 O and 1 H, was 6 O) 2.12 -148 -221 -218 -234 0.91", "In 20 (5 O, was 6 O) 2.56 -240 -311 -309 -329 0.65", "O 159 (In4) 2.73 -1.40 1.78 1.67 1.87 0.24", "O 97 (In4) 2.74 1.71 -1.91 -1.70 -2.09 0.65", "O 170 (In4) 2.78 -2.52 -2.43 -2.34 -2.51 0.54", "O 119 (In4) 2.95 1.26 1.26 1.27 1.24 0.92", "O 96 (In3) 3.06 5.08 5.39 4.91 5.72 0.33", "O 84 (In4) 3.09 -1.49 1.85 1.74 1.94 0.42", "O 151 (In4) 3.13 2.59 3.65 3.54 3.76 0.33", "O 146 (InZn3) 3.21 2.03 3.04 2.83 3.20 0.74", "Zn 65 (4 O) 3.32 -18.3 36.2 37.2 36.7 0.46", "In 50 (5 O) 3.39 327 266 262 280 0.72", "In 23 (6 O) 3.44 322 270 268 282 0.67", "O 123 (In4) 3.49 1.62 1.71 1.66 1.75 0.23", "In 3 (7 O) 3.64 170 187 187 197 0.71", "O 81 (In2Zn) 3.70 3.65 3.90 3.53 4.16 0.42", "In 29 (5 O) 3.71 144 118 116 124 0.91", "O 72 (In4) 3.72 -2.38 -2.37 -2.28 -2.44 0.78", "O 113 (In3Zn) 3.75 -3.03 2.53 2.34 2.67 0.56", "Zn 69 (4 O) 3.84 21.2 24.7 25.1 25.1 0.72", "In 4 (6 O) 3.97 -313 -305 -302 -324 0.20"]}, "run_times": ["r²SCAN ground state, with core levels and field gradients, in VASP, 2 runs (174 atoms): 604 to 674 s each on 16 vCPUs (AMD EPYC).", "LAK ground state, with core levels and field gradients, in VASP (174 atoms): 744 s on 16 vCPUs (Intel Xeon).", "HSE06 ground state, with core levels and field gradients, in VASP (174 atoms): 1,986 s on 16 vCPUs (Intel Xeon)."]}